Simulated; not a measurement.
{"series": "the step the O vacancy + H₂ → 2 H on its cations, at the O vacancy of amorphous Al₂O₃ in a stack of amorphous Al₂O₃ on amorphous SiO₂, by its depth at interface 1, amorphous Al₂O₃ under amorphous SiO₂", "what_changes": "its depth, and with it the local bonds and strain, which differ from site to site", "about": "These values are gathered from the members' own records, and the series may have further members that aren't given here. A pair of members is compared in the methods that have both. The methods disagree on it if two put it in opposite orders, each by more than any stated margin, and it's otherwise too close to tell if one is within that margin. Signs are counted likewise. A percentage is null where the mean size is within the margin. Agreement between methods doesn't show that they're right.", "quantities": [{"quantity": "the barrier from the start, in eV", "methods_and_checks": ["Plane-wave PAW DFT, with waves that fade out about a cutoff of 510 eV and end at 561, the one k-point (¼, ¼, ¼) and 0.01 eV of Gaussian smearing. A learned potential proposed each route, and r²SCAN and HSE06 each relaxed its ends and its elastic band, unless a member's note says otherwise. The other hybrids are single points on HSE06's path, and the other functionals on r²SCAN's. Each member has its own lowest route, so the partner atoms can differ, as well as what the series changes. A route has a start and an end. Each is this route's own local minimum, with the reactants or the products side by side, and their lowest form can lie well under it. A site alone was relaxed once from the clean stack's structure, with no search for lower forms. Against 10 measured activation energies of H₂'s reaction with dangling bonds and of the H's loss, with zero-point terms, HSE06 was 0.35 eV off on average (16% of their size). That missed our marks, but beat predicting no change between like cases. The others' mean misses were: HISS 0.36 eV (17%), r²SCAN 0.39 eV (18%). At the Si and Ge of a channel, its barriers counted from H₂ in the gas were on average 0.33 eV too low (21%), and its energies to free an H atom 0.48 eV too high (18%). Some of the measured barriers count from H₂ dissolved in the oxide, which could move that first error by 0.1 eV (6%) either way. Those are all in Si, SiGe, SiC or SiO₂, and no other material's, passivant's or step's energy was checked."], "members": [{"member": "at a depth of 1.2 Å (O118, which was bonded to three Al)", "HSE06": 0.33, "HISS": 0.31, "r²SCAN": 0.25, "r²SCAN+rVV10": 0.25, "RPBE": 0.47}, {"member": "at a depth of 2.6 Å (O194, which was bonded to three Al)", "note": "The two paths differ in whether Al13–H236 changes, so some of the functionals' spread may come from that.", "HSE06": 0.33, "HISS": 0.41, "r²SCAN": 0.2, "r²SCAN+rVV10": 0.2, "RPBE": 0.27}], "agreement": {"margin": 0.05, "all methods": {"on_each_member's_sign": {"agree": 2, "disagree": 0}, "on_each_pair's_order": {"agree": 0, "disagree": 1}}, "HISS against HSE06": {"on_each_member's_sign": {"agree": 2, "disagree": 0}, "on_each_pair's_order": {"agree": 0, "disagree": 0, "too_close_to_tell": 1}, "mean_difference": 0.03, "mean_absolute_difference_as_percent_of_the_mean_size": 15.2, "mean_absolute_difference_in_changes_between_members_as_percent_of_their_mean_size": null}, "r²SCAN against HSE06": {"on_each_member's_sign": {"agree": 2, "disagree": 0}, "on_each_pair's_order": {"agree": 0, "disagree": 0, "too_close_to_tell": 1}, "mean_difference": -0.105, "mean_absolute_difference_as_percent_of_the_mean_size": 31.8, "mean_absolute_difference_in_changes_between_members_as_percent_of_their_mean_size": null}, "r²SCAN+rVV10 against HSE06": {"on_each_member's_sign": {"agree": 2, "disagree": 0}, "on_each_pair's_order": {"agree": 0, "disagree": 0, "too_close_to_tell": 1}, "mean_difference": -0.105, "mean_absolute_difference_as_percent_of_the_mean_size": 31.8, "mean_absolute_difference_in_changes_between_members_as_percent_of_their_mean_size": null}, "RPBE against HSE06": {"on_each_member's_sign": {"agree": 2, "disagree": 0}, "on_each_pair's_order": {"agree": 0, "disagree": 0, "too_close_to_tell": 1}, "mean_difference": 0.04, "mean_absolute_difference_as_percent_of_the_mean_size": 30.3, "mean_absolute_difference_in_changes_between_members_as_percent_of_their_mean_size": null}}}, {"quantity": "the reverse barrier, in eV", "methods_and_checks": ["Plane-wave PAW DFT, with waves that fade out about a cutoff of 510 eV and end at 561, the one k-point (¼, ¼, ¼) and 0.01 eV of Gaussian smearing. A learned potential proposed each route, and r²SCAN and HSE06 each relaxed its ends and its elastic band, unless a member's note says otherwise. The other hybrids are single points on HSE06's path, and the other functionals on r²SCAN's. Each member has its own lowest route, so the partner atoms can differ, as well as what the series changes. A route has a start and an end. Each is this route's own local minimum, with the reactants or the products side by side, and their lowest form can lie well under it. A site alone was relaxed once from the clean stack's structure, with no search for lower forms. Against 10 measured activation energies of H₂'s reaction with dangling bonds and of the H's loss, with zero-point terms, HSE06 was 0.35 eV off on average (16% of their size). That missed our marks, but beat predicting no change between like cases. The others' mean misses were: HISS 0.36 eV (17%), r²SCAN 0.39 eV (18%). At the Si and Ge of a channel, its barriers counted from H₂ in the gas were on average 0.33 eV too low (21%), and its energies to free an H atom 0.48 eV too high (18%). Some of the measured barriers count from H₂ dissolved in the oxide, which could move that first error by 0.1 eV (6%) either way. Those are all in Si, SiGe, SiC or SiO₂, and no other material's, passivant's or step's energy was checked."], "members": [{"member": "at a depth of 1.2 Å (O118, which was bonded to three Al)", "HSE06": 2.68, "HISS": 2.88, "r²SCAN": 2.7, "r²SCAN+rVV10": 2.68, "RPBE": 2.66}, {"member": "at a depth of 2.6 Å (O194, which was bonded to three Al)", "note": "The two paths differ in whether Al13–H236 changes, so some of the functionals' spread may come from that.", "HSE06": 2.34, "HISS": 2.63, "r²SCAN": 2.34, "r²SCAN+rVV10": 2.33, "RPBE": 2.03}], "agreement": {"margin": 0.05, "all methods": {"on_each_member's_sign": {"agree": 2, "disagree": 0}, "on_each_pair's_order": {"agree": 1, "disagree": 0}}, "HISS against HSE06": {"on_each_member's_sign": {"agree": 2, "disagree": 0}, "on_each_pair's_order": {"agree": 1, "disagree": 0}, "mean_difference": 0.245, "mean_absolute_difference_as_percent_of_the_mean_size": 9.8, "mean_absolute_difference_in_changes_between_members_as_percent_of_their_mean_size": 26.5}, "r²SCAN against HSE06": {"on_each_member's_sign": {"agree": 2, "disagree": 0}, "on_each_pair's_order": {"agree": 1, "disagree": 0}, "mean_difference": 0.01, "mean_absolute_difference_as_percent_of_the_mean_size": 0.4, "mean_absolute_difference_in_changes_between_members_as_percent_of_their_mean_size": 5.9}, "r²SCAN+rVV10 against HSE06": {"on_each_member's_sign": {"agree": 2, "disagree": 0}, "on_each_pair's_order": {"agree": 1, "disagree": 0}, "mean_difference": -0.005, "mean_absolute_difference_as_percent_of_the_mean_size": 0.2, "mean_absolute_difference_in_changes_between_members_as_percent_of_their_mean_size": 2.9}, "RPBE against HSE06": {"on_each_member's_sign": {"agree": 2, "disagree": 0}, "on_each_pair's_order": {"agree": 1, "disagree": 0}, "mean_difference": -0.165, "mean_absolute_difference_as_percent_of_the_mean_size": 6.6, "mean_absolute_difference_in_changes_between_members_as_percent_of_their_mean_size": 85.3}}}, {"quantity": "the reaction energy, in eV", "methods_and_checks": ["Plane-wave PAW DFT, with waves that fade out about a cutoff of 510 eV and end at 561, the one k-point (¼, ¼, ¼) and 0.01 eV of Gaussian smearing. A learned potential proposed each route, and r²SCAN and HSE06 each relaxed its ends and its elastic band, unless a member's note says otherwise. The other hybrids are single points on HSE06's path, and the other functionals on r²SCAN's. Each member has its own lowest route, so the partner atoms can differ, as well as what the series changes. A route has a start and an end. Each is this route's own local minimum, with the reactants or the products side by side, and their lowest form can lie well under it. A site alone was relaxed once from the clean stack's structure, with no search for lower forms. Against 10 measured activation energies of H₂'s reaction with dangling bonds and of the H's loss, with zero-point terms, HSE06 was 0.35 eV off on average (16% of their size). That missed our marks, but beat predicting no change between like cases. The others' mean misses were: HISS 0.36 eV (17%), r²SCAN 0.39 eV (18%). At the Si and Ge of a channel, its barriers counted from H₂ in the gas were on average 0.33 eV too low (21%), and its energies to free an H atom 0.48 eV too high (18%). Some of the measured barriers count from H₂ dissolved in the oxide, which could move that first error by 0.1 eV (6%) either way. Those are all in Si, SiGe, SiC or SiO₂, and no other material's, passivant's or step's energy was checked."], "members": [{"member": "at a depth of 1.2 Å (O118, which was bonded to three Al)", "HSE06": -2.36, "HISS": -2.57, "r²SCAN": -2.45, "r²SCAN+rVV10": -2.44, "RPBE": -2.19}, {"member": "at a depth of 2.6 Å (O194, which was bonded to three Al)", "note": "The two paths differ in whether Al13–H236 changes, so some of the functionals' spread may come from that.", "HSE06": -2.01, "HISS": -2.22, "r²SCAN": -2.14, "r²SCAN+rVV10": -2.14, "RPBE": -1.76}], "agreement": {"margin": 0.05, "all methods": {"on_each_member's_sign": {"agree": 2, "disagree": 0}, "on_each_pair's_order": {"agree": 1, "disagree": 0}}, "HISS against HSE06": {"on_each_member's_sign": {"agree": 2, "disagree": 0}, "on_each_pair's_order": {"agree": 1, "disagree": 0}, "mean_difference": -0.21, "mean_absolute_difference_as_percent_of_the_mean_size": 9.6, "mean_absolute_difference_in_changes_between_members_as_percent_of_their_mean_size": 0.0}, "r²SCAN against HSE06": {"on_each_member's_sign": {"agree": 2, "disagree": 0}, "on_each_pair's_order": {"agree": 1, "disagree": 0}, "mean_difference": -0.11, "mean_absolute_difference_as_percent_of_the_mean_size": 5.0, "mean_absolute_difference_in_changes_between_members_as_percent_of_their_mean_size": 11.4}, "r²SCAN+rVV10 against HSE06": {"on_each_member's_sign": {"agree": 2, "disagree": 0}, "on_each_pair's_order": {"agree": 1, "disagree": 0}, "mean_difference": -0.105, "mean_absolute_difference_as_percent_of_the_mean_size": 4.8, "mean_absolute_difference_in_changes_between_members_as_percent_of_their_mean_size": 14.3}, "RPBE against HSE06": {"on_each_member's_sign": {"agree": 2, "disagree": 0}, "on_each_pair's_order": {"agree": 1, "disagree": 0}, "mean_difference": 0.21, "mean_absolute_difference_as_percent_of_the_mean_size": 9.6, "mean_absolute_difference_in_changes_between_members_as_percent_of_their_mean_size": 22.9}}}, {"quantity": "the top's height over the separated reactants, with the site neutral, any molecule in the gas and any carrier at the band edge of amorphous Al₂O₃, in eV", "methods_and_checks": ["Plane-wave PAW DFT, with waves that fade out about a cutoff of 510 eV and end at 561, the one k-point (¼, ¼, ¼) and 0.01 eV of Gaussian smearing. A learned potential proposed each route, and r²SCAN and HSE06 each relaxed its ends and its elastic band, unless a member's note says otherwise. The other hybrids are single points on HSE06's path, and the other functionals on r²SCAN's. Each member has its own lowest route, so the partner atoms can differ, as well as what the series changes. A route has a start and an end. Each is this route's own local minimum, with the reactants or the products side by side, and their lowest form can lie well under it. A site alone was relaxed once from the clean stack's structure, with no search for lower forms. Against 10 measured activation energies of H₂'s reaction with dangling bonds and of the H's loss, with zero-point terms, HSE06 was 0.35 eV off on average (16% of their size). That missed our marks, but beat predicting no change between like cases. The others' mean misses were: HISS 0.36 eV (17%), r²SCAN 0.39 eV (18%). At the Si and Ge of a channel, its barriers counted from H₂ in the gas were on average 0.33 eV too low (21%), and its energies to free an H atom 0.48 eV too high (18%). Some of the measured barriers count from H₂ dissolved in the oxide, which could move that first error by 0.1 eV (6%) either way. Those are all in Si, SiGe, SiC or SiO₂, and no other material's, passivant's or step's energy was checked."], "members": [{"member": "at a depth of 1.2 Å (O118, which was bonded to three Al)", "HSE06": 1.6, "HISS": 1.63, "r²SCAN": 1.49, "r²SCAN+rVV10": 1.42, "RPBE": 1.87}, {"member": "at a depth of 2.6 Å (O194, which was bonded to three Al)", "note": "The two paths differ in whether Al13–H236 changes, so some of the functionals' spread may come from that.", "HSE06": 1.36, "HISS": 1.42, "r²SCAN": 1.21, "r²SCAN+rVV10": 1.12, "RPBE": 1.65}], "agreement": {"margin": 0.05, "all methods": {"on_each_member's_sign": {"agree": 2, "disagree": 0}, "on_each_pair's_order": {"agree": 1, "disagree": 0}}, "HISS against HSE06": {"on_each_member's_sign": {"agree": 2, "disagree": 0}, "on_each_pair's_order": {"agree": 1, "disagree": 0}, "mean_difference": 0.045, "mean_absolute_difference_as_percent_of_the_mean_size": 3.0, "mean_absolute_difference_in_changes_between_members_as_percent_of_their_mean_size": 12.5}, "r²SCAN against HSE06": {"on_each_member's_sign": {"agree": 2, "disagree": 0}, "on_each_pair's_order": {"agree": 1, "disagree": 0}, "mean_difference": -0.13, "mean_absolute_difference_as_percent_of_the_mean_size": 8.8, "mean_absolute_difference_in_changes_between_members_as_percent_of_their_mean_size": 16.7}, "r²SCAN+rVV10 against HSE06": {"on_each_member's_sign": {"agree": 2, "disagree": 0}, "on_each_pair's_order": {"agree": 1, "disagree": 0}, "mean_difference": -0.21, "mean_absolute_difference_as_percent_of_the_mean_size": 14.2, "mean_absolute_difference_in_changes_between_members_as_percent_of_their_mean_size": 25.0}, "RPBE against HSE06": {"on_each_member's_sign": {"agree": 2, "disagree": 0}, "on_each_pair's_order": {"agree": 1, "disagree": 0}, "mean_difference": 0.28, "mean_absolute_difference_as_percent_of_the_mean_size": 18.9, "mean_absolute_difference_in_changes_between_members_as_percent_of_their_mean_size": 8.3}}}]}